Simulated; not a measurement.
{"formula": "Ca3Ag2In4", "space_group": "C2/m", "property": "surface energy and work function", "of": {"face": "(2 0 -1)", "termination": "half a plane of Ca, with Ag at 0.44 Å beneath it as cut"}, "method": {"name": "r²SCAN on a slab", "program": "dft", "known_error": "In our r²SCAN tests, work functions were 0.2 eV too low on average and up to 0.7 (37 faces of 16 crystals), and five elements' mean surface energies within 21% of measurement; compounds' are untested."}, "notes": ["The surface stress is rough: in our test on one face of a metal, it went from 0.8 to 1.9 N/m with the mesh and the thickness.", "The cut leaves half of one plane on each side, and a face that ends in a whole plane can have very different values.", "The cut breaks 14.4 Ca–Ag (3.27 to 3.37 Å), 14.4 Ca–In (3.24 to 3.45 Å), 4.8 Ag–In (2.82 Å) and 2.4 Ca–Ca (3.73 Å) bonds per nm², for the two new faces together.", "The slab is bare and stoichiometric. A learned potential (PET-OMat) chose its cut and starting positions, from which r²SCAN relaxed it. A reconstruction may have been missed, and no other thickness was tried."], "values": {"surface_energy_J_per_m2": 0.83, "work_function_eV": 2.86, "tensile_surface_stress_averaged_over_directions_N_per_m": 0.3, "outer_atoms_move_out_from_slab_middle_A": {"Ca": -0.12}}, "structure": {"cell": {"a": 11.287, "b": 4.837, "c": 9.3, "beta": 115.08}, "sites": [["Ca", "2a", 0, 0, 0], ["Ca", "4i", 0.3199, 0, 0.3569], ["Ag", "4i", 0.409, 0, 0.738], ["In", "4i", 0.0228, 0, 0.3591], ["In", "4i", 0.2619, 0, 0.9189]], "relaxed_in": "r²SCAN", "starting_structure": "a calculated one from the Alexandria database", "slab": {"atoms": 54, "thickness_A": 16.6, "surface_cell": {"a": 8.93, "b": 9.67, "gamma": 105.7}}}, "ground_state": {"method": "r²SCAN", "program": "dft", "energy_above_hull_meV_per_atom": 2, "magnetic_order": "none"}, "notes_on_the_results": {"notes": ["Another cut of this face gives 0.84 J/m², as the mean of its two sides."]}, "run_times": {"this_property": ["The learned potential PET-OMat, first guess at the structure, which DFT may not use (9 atoms): 7 s on 4 vCPUs (AMD EPYC).", "The learned potential PET-OMat, screening and relaxations of candidate slabs, 3 runs (at most 112 atoms): from 52 s (1 face) to 6.0 min (16 faces) on 16 vCPUs (AMD EPYC), summing to 8.0 min.", "r²SCAN relaxation in a fixed cell, 5 runs (cell with vacuum): from 30 s (18 atoms, 64 k-points, 5 steps) to 2.6 min (27 atoms, 64 k-points, 5 steps) on 16 vCPUs, summing to 6.4 min.", "r²SCAN single point, 9 runs: from 19 s (18 atoms, 144 k-points, cell with vacuum) to 1.7 min (54 atoms, 42 k-points, cell with vacuum) on 16 vCPUs, summing to 8.9 min.", "Together these used 6.2 vCPU-hours.", "These runs were for 5 cuts of its faces together."]}}